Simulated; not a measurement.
{"formula": "CoPd2Se6", "space_group": "C2/m", "property": "relaxed structure and formation energy", "method": {"name": "r²SCAN+rVV10", "program": "dft", "known_error": "On layered crystals in our tests, it missed measured formation enthalpies by 0.08 eV per atom and volumes by 1.9% on average. Its competing phases and elements may have used any of our builds. Put on one zero, their energies agreed within 0.13 meV per atom in nine of ten, but about one magnetic run in fifty ended in another state."}, "notes": ["A learned potential took the relaxation's first steps, and DFT finished it. No distortion of lower symmetry was looked for, except any that an order of spins or orbitals brings, so the crystal may be unstable against one.", "The hull is built from a list of measured and predicted phases of these elements, in the same method. Most of those were relaxed by a learned potential and then loosely by DFT, which in a few left the potential's cell as it was.", "In our tests the cohesive energies of 22 transition metals missed by 0.4 eV per atom on average, and a compound carries its elements' errors in proportion.", "The states at the Fermi level are averaged over about 0.1 eV.", "A label such as Se1 counts that element's sites, in the structure's order.", "Our list of phases has no other structure of this formula, so none was compared."], "caution": "Some of these results are doubtful; see the notes after them.", "values": {"formation_energy_eV_per_atom": -0.284, "energy_above_hull_meV_per_atom": 52, "cohesive_energy_eV_per_atom": 3.63, "band_gap_eV": 0.0, "states_at_fermi_level_per_eV_per_atom": 0.27, "unenhanced_sommerfeld_coefficient_mJ_per_K2_per_mol_of_atoms": 0.63, "density_g_per_cm3": 6.62, "volume_Å3_per_atom": 20.77, "magnetic_order": "none", "dimensions_of_bonding": 2, "is_polar": false, "nearest_neighbours_Å": {"Co–Se": 2.36, "Pd–Se": 2.48}, "neighbours": {"Co": "6 Se (2 at 2.36 and 4 at 2.39 Å) [CoSe₆ octahedron, angles 80 to 100°]", "Pd": "6 Se (1 at 2.48, 2 at 2.50 and 3 at 2.51 Å) [PdSe₆ octahedron, angles 82 to 97°]", "Se1": "3 Pd at 2.51 Å", "Se2": "1 Co at 2.36 Å and 2 Pd at 2.50 Å", "Se3": "2 Co at 2.39 Å and 1 Pd at 2.48 Å"}, "shortest_distances_of_other_pairs_Å": {"Co–Pd": 3.59, "Co–Co": 3.67, "Pd–Pd": 3.67}, "lowest_mixture_of_other_formulas": [{"formula": "PdSe2", "space_group": "P-3m1", "share_of_atoms": 0.667, "formation_energy_eV_per_atom": -0.323, "structure_is_by_analogy": true}, {"formula": "CoSe2", "space_group": "Pnnm", "share_of_atoms": 0.333, "formation_energy_eV_per_atom": -0.363, "structure_is_from": "the Materials Project"}], "energy_above_that_mixture_meV_per_atom": 52}, "structure": {"cell": {"a": 10.833, "b": 3.672, "c": 11.093, "beta": 122.09}, "sites": [["Co", "2a", 0, 0, 0], ["Pd", "4i", 0.3341, 0, 0.6715], ["Se", "4i", 0.0971, 0, 0.4358], ["Se", "4i", 0.2277, 0, 0.216], ["Se", "4i", 0.4348, 0, 0.0932]], "relaxed_in": "r²SCAN+rVV10", "before_relaxation": {"source": "a calculated one from the Alexandria database", "space_group": "C2/m", "cell": {"a": 11.018, "b": 3.749, "c": 10.641, "beta": 114.66}, "sites": [["Co", "2a", 0, 0, 0], ["Pd", "4i", 0.3361, 0, 0.6724], ["Se", "4i", 0.1135, 0, 0.4603], ["Se", "4i", 0.21, 0, 0.1929], ["Se", "4i", 0.4482, 0, 0.1116]]}}, "notes_on_the_results": {"notes": ["In a separate calculation of its elastic constants at 0 K, a strain lowered the structure's energy, so it came out mechanically unstable. These values are for it undistorted.", "Through its 6 Se, Co shares edges with 2 Co and 4 Pd. Through its 6 Se, Pd shares edges with 2 Co and 4 Pd.", "The strongest bonds, judged by their lengths, form layers, and the shortest contact between those is Se–Se at 3.11 Å.", "The formation energy is relative to ferromagnetic fcc Co (lower in r²SCAN+rVV10 than its usual form), fcc Pd (ferromagnetic in r²SCAN+rVV10, unlike the real metal; the moments lower that metal by about 10 meV per Pd atom) and trigonal Se.", "The PdSe₂ in the mixture lies 9 meV per atom below a measured form, which is in space group Pbca (COD 1539273).", "No lower state came from starting with parallel or opposed spins."]}, "run_times": {"relaxation_and_ground_state": ["The learned potential PET-OMat, first guess at the structure, which DFT may not use (9 atoms): 8 s on 4 vCPUs (AMD EPYC).", "r²SCAN+rVV10 single point, 4 runs (9 atoms): from 15 s (200 k-points, light settings) to 19 s (48 k-points, spin-polarised) on 4 vCPUs (AMD EPYC), summing to 64 s.", "r²SCAN+rVV10 single point, 13 runs (spin-polarised, light settings): from 9 s (9 atoms, 200 k-points) to 51 s (18 atoms, 120 k-points) on 16 vCPUs (AMD EPYC), summing to 4.4 min.", "r²SCAN+rVV10 relaxation, 3 runs (9 atoms): from 19 s (240 k-points, 7 steps) to 40 s (540 k-points, 6 steps) on 16 vCPUs (AMD EPYC), summing to 83 s.", "r²SCAN+rVV10 single point with band energies (9 atoms, 288 k-points, bands at 315 k-points): 24 s on 16 vCPUs (AMD EPYC).", "Together these used 1.7 vCPU-hours."]}}